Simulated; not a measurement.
{"property": "XPS core-level shifts at a defect", "host": "cuprite Cu₂O", "formula": "Cu2O", "space_group": "Pn-3m", "defect": "Na on a site of Cu next to an interstitial H", "symbol": "Na_Cu–H_i(+1)", "charge": 1, "series": ["Core-level shifts of Na in cuprite Cu₂O", "Core-level shifts of the host's atoms around a guest on a site of Cu next to an interstitial H in cuprite Cu₂O"], "method": "Every value is calculated by DFT, and not measured, in the plane-wave PAW program VASP 6.6.1. The cell has 120 sites, on a lattice from r²SCAN in our DFT code, with one mean-value k-point, a cutoff of 410 eV, a finer grid for the density than usual and the PAW files Cu, H, Na_pv and O. The start is the lowest state of this charge in an earlier search of many sites, shapes and spins, in r²SCAN and HSE06. Its relaxation is in the meta-GGA r²SCAN, as a closed shell. That state's bonds, charges and core levels are used to choose at most three atoms, within 5.5 Å of the defect. On that structure, r²SCAN, the screened hybrid HSE06 and the GGA PBEsol give each one's binding energy as the difference of two total energies (ΔSCF), without and with a whole core hole. Its electron leaves the cell, the valence electrons relax, and the atoms and the other core electrons are held. The hole has no spin, and there is no spin–orbit coupling. Such an energy holds a constant of the PAW file, so only its shift is given, from a reference in the same supercell. Our own code aligns each cell with the perfect one by its far atoms' core levels, and takes out the potential of a charged defect's images, as Kumagai and Oba's point charges (Phys. Rev. B 89, 195205) in the crystal's calculated static permittivity. Bader charges are from critic2, with the smooth valence density summed in the whole density's basins, so they can differ from all-electron ones. The warm-ups start from neutral atoms' density, which in a charged cell draws a harmless warning from VASP's mixer (BRMIX).", "definitions": "A positive shift is to a higher binding energy. It's that between two peaks of one sample, with one Fermi level, in the limit of few defects. A defect that moves the Fermi level also moves all the peaks together, which isn't counted. A charged defect's own potential is counted, with no screening by free carriers or by a nearby defect of the other sign. The initial-state part is from the Kohn–Sham core level in the ground state, and the screening part is the rest, which is negative where the electrons screen the hole better than at the reference. The final state is the one that an SCF with a closed shell reached, and there are no satellites, widths or intensities. Few atoms lie beside a dilute defect, so a shift doesn't show that its peak could be seen. A small v is a vacancy.", "lab_check": "This method missed its lab check, whose mark was a mean miss of 25%. On 36 shifts of a host's atom with one or two known bonds changed, r²SCAN's mean miss was 0.63 eV, or 56% of the measured shifts' mean size (59% in HSE06 and 52% in PBEsol). Of the 34 that were measured at 0.3 eV or more, it gave 33 the right sign and 1 almost no shift, but it gave the smaller shift of Si–H in silicon the wrong sign. All are lines of O, C, Si, Ge or As, so no metal's line was checked, and none was measured at a lone defect in a bulk crystal. They are of the same bond at a surface, at an interface or in a film, where its strain, screening and charge differ. Our shift was too large in 13 of the 14 where our defect was charged (mostly O–H), and too small in 15 of the 22 where it was neutral. On 6 shifts between two forms of a guest, mostly in heavily doped or implanted samples, r²SCAN's mean miss was 2.55 eV (89%), with every sign right. Most of that miss is from two shifts in SiO₂ between forms of opposite charge, which it made about 2.5 times too large.", "known_error": "In our tests in r²SCAN, a cell about twice as large moved 35 shifts at 16 charged defects by a mean 0.02 eV (1.5% of their mean size) and at most 0.08, and 12 shifts at 6 neutral ones by a mean 0.04 eV (6%) and at most 0.15, at a deep defect in silicon. A cutoff of 600 eV with harder PAW files for the light elements moved 20 shifts by a mean 0.01 eV (0.7%). Like atoms' core levels in the perfect cells differ by up to 0.04 eV, and mostly by under 0.01, so a shift of under 0.1 eV means little. Searching 61 defects again, with three times the random moves, found a lower state at 7 of their 183 stable charges (4%).", "notes": ["H has no core level."], "lines": [{"line": "Na 1s", "atom": "Na1", "which": "the defect's own Na", "neighbours_in_r²SCAN": "4 O at 2.16 to 2.33 Å, 1 H at 2.21 Å and 2 Cu at 2.59 to 2.76 Å", "Bader_charge_in_r²SCAN_e": 0.84, "against": "the line of Na_Cu(0) in the same crystal", "shift_eV": {"r²SCAN": 0.72, "HSE06": 0.66, "PBEsol": 0.69}, "agreement_between_methods": "The three methods agree on the sign. They span 0.06 eV, or 9% of their mean size.", "parts_in_r²SCAN_eV": {"initial_state": 0.71, "screening": 0.01}, "alignment_and_images_included_in_r²SCAN_eV": 0.44, "reference_sites_in_r²SCAN": [{"neighbours": "2 O at 2.10 Å", "Bader_charge_e": 0.84}]}, {"line": "Cu 2p", "atom": "Cu10", "which": "the Cu whose bonds the defect changes most, or one of several such, which is on or near a site of its own, 2.6 Å from the nearest part of the defect", "neighbours_in_r²SCAN": "2 O at 1.98 to 1.99 Å and 2 Cu at 2.37 to 2.58 Å", "Bader_charge_in_r²SCAN_e": 0.46, "against": "the line of Cu in the perfect crystal", "shift_eV": {"r²SCAN": 0.28, "HSE06": 0.33, "PBEsol": 0.28}, "agreement_between_methods": "The three methods agree on the sign. They span 0.05 eV, or 17% of their mean size.", "parts_in_r²SCAN_eV": {"initial_state": -0.17, "screening": 0.45}, "alignment_and_images_included_in_r²SCAN_eV": 0.37, "reference_sites_in_r²SCAN": [{"neighbours": "2 O at 1.84 Å", "Bader_charge_e": 0.55}]}, {"line": "O 1s", "atom": "O3", "which": "an O that is bonded to H, and is on or near a site of its own, 1.0 Å from the nearest part of the defect", "neighbours_in_r²SCAN": "1 H at 0.98 Å, 3 Cu at 1.90 to 1.96 Å and 1 Na at 2.32 Å", "Bader_charge_in_r²SCAN_e": -1.25, "against": "the line of O in the perfect crystal", "shift_eV": {"r²SCAN": 2.36, "HSE06": 2.58, "PBEsol": 2.1}, "agreement_between_methods": "The three methods agree on the sign. They span 0.48 eV, or 20% of their mean size.", "parts_in_r²SCAN_eV": {"initial_state": 1.7, "screening": 0.66}, "alignment_and_images_included_in_r²SCAN_eV": 0.4, "reference_sites_in_r²SCAN": [{"neighbours": "4 Cu at 1.84 Å", "Bader_charge_e": -1.1}]}], "structure_in_r²SCAN": {"shape": "One Na lies between the sites, with 4 O at 2.16 to 2.33 Å, 1 H at 2.21 Å and 2 Cu at 2.59 to 2.76 Å. One H lies between the sites, with 1 O at 0.98 Å. A 2-fold site of Cu is empty, 1.32 Å from the Na and 1.10 Å from the H. Those two atoms are 2.21 Å apart. Of the host's other atoms, these have drawn together: Cu–Cu from 3.00 to 2.37 Å.", "largest_force_eV_per_Å": 0.03, "triplet_above_the_closed_shell_at_this_structure_and_k_point_eV": 0.93, "nearest_and_most_shifted_atoms": {"columns": "atom, x, y and z (Å from the defect's middle), Bader charge (e), and initial-state shift (eV; Cu 2p, Na 1s and O 1s) from its own site in the perfect crystal, or for one of the defect's own atoms from its reference", "rows": ["Na1 0.248 0.630 0.940 +0.84 +0.71", "H2 -0.433 -0.350 -0.921 +0.61 –", "O3 -0.818 0.534 -1.119 -1.25 +1.70", "O4 1.264 -1.271 0.953 -1.13 -0.41", "Cu5 -2.129 -0.195 -2.326 +0.53 +0.53", "O6 1.193 2.702 1.040 -1.14 +0.40", "O7 -0.820 0.811 3.003 -1.13 +0.35", "Cu8 0.233 1.690 -2.198 +0.55 +0.53", "Cu9 0.179 -2.453 -2.172 +0.56 +0.51", "Cu10 0.182 2.495 2.738 +0.46 -0.17", "Cu11 -2.144 1.646 -0.197 +0.53 +0.45", "Cu12 2.467 -0.499 2.133 +0.52 +0.31", "Cu13 -1.999 -2.454 -0.010 +0.56 +0.44", "Cu14 2.517 1.978 -0.057 +0.53 +0.40", "Cu15 -2.119 -0.270 2.225 +0.53 +0.47", "Cu16 0.281 -2.370 2.037 +0.54 +0.34", "Cu17 0.210 3.857 -0.004 +0.55 +0.55", "Cu18 -4.065 -0.270 -0.037 +0.56 +0.64", "Cu19 2.238 3.882 2.022 +0.55 +0.60", "Cu20 -1.896 1.801 4.148 +0.55 +0.56", "Cu21 -1.924 1.812 -4.288 +0.55 +0.54", "Cu22 -4.011 1.838 -2.138 +0.55 +0.73", "Cu23 0.166 4.166 4.414 +0.56 +0.75"]}, "references": {"Na_Cu(0)": "One Na lies on a 2-fold site of Cu, with 2 O at 2.10 Å."}, "primitive_cell_Å": ["4.2470 0.0000 0.0000", "0.0000 4.2470 0.0000", "0.0000 0.0000 4.2470"], "supercell_matrix": [[-2, 1, 2], [2, -2, 1], [2, 1, 2]], "nearest_image_Å": 12.7}, "run_times": ["r²SCAN relaxation in VASP, with core levels and a triplet's single point, 2 runs (120 to 121 atoms): 956 to 4,894 s each on 16 vCPUs (AMD EPYC, Intel Xeon).", "r²SCAN relaxation of the perfect cell in VASP, with core levels (120 atoms): 454 s on 16 vCPUs (AMD EPYC).", "r²SCAN single point in VASP, and its Bader charges in critic2, 3 runs (120 to 121 atoms): 458 to 504 s each on 16 vCPUs (Intel Xeon).", "r²SCAN single points without a core hole and with each, in VASP, from a semilocal warm-up, 4 runs (120 to 121 atoms): 548 to 1,562 s each on 16 vCPUs (AMD EPYC, Intel Xeon).", "HSE06 single point without a core hole, in VASP, from a semilocal warm-up, 3 runs (120 to 121 atoms): 1,892 to 2,142 s each on 16 vCPUs (AMD EPYC, Intel Xeon).", "HSE06 single point with a core hole, in VASP, from a semilocal warm-up, 6 runs (120 to 121 atoms): 1,105 to 2,310 s each on 16 vCPUs (AMD EPYC, Intel Xeon).", "PBEsol single points without a core hole and with each, in VASP, from a semilocal warm-up, 4 runs (120 to 121 atoms): 308 to 837 s each on 16 vCPUs (AMD EPYC, Intel Xeon).", "PBEsol single point without a core hole, in VASP, from a semilocal warm-up (120 atoms): 175 s on 16 vCPUs (AMD EPYC)."]}